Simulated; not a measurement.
{"formula": "Ni4IrCu", "space_group": "C2/m", "property": "orbital make-up of the electronic states", "method": {"name": "r²SCAN, with Löwdin's projections of the states", "program": "our DFT code", "known_error": "In our tests on 61 crystals, our DFT code and VASP agreed within 0.05 eV on a centre and 1 point on a share nine times in ten, but another choice of orbitals often changes a share by 10 to 60% of itself, and typically moves a centre by 0.1 eV, or by 0.3 for an early metal's d and 0.7 for a metal's p."}, "notes": ["Our DFT code projects the states on free atoms' orbitals, made orthogonal by Löwdin's method, and our own script averages over energy, so counts and shares are approximate.", "A shell's centre is the mean energy of the middle 80% of its filled states, over all its element's atoms, and its marks are the means around their 10% and 90% points. Its count includes its share of the bonds, so a formally empty shell has one too.", "Energies are from the Fermi level, and states are counted down to −12 eV. A shell may have gaps between its marks, so its centre is a mean and needn't be a level. Weight in a distant band can pull a mark far out, and the centre too.", "Densities of states are of both spins, and are converged to about 5%, except beside narrow peaks and in dips. Those at the Fermi level are averaged over about 0.1 eV, so beside a steep edge they take in its tail.", "The rest of the states lies in shells that aren't named, such as most elements' outer s, or in no orbital, as between the atoms. Most metals' empty p shells aren't projected on, so their neighbours' counts and shares take in part of that weight.", "These states are calculated without spin–orbit coupling, which would split Ir 5d.", "The remaining notes are on the crystal's structure and ground state.", "r²SCAN can give a metal moments that are too large, or that the real one lacks, and can choose the wrong order."], "structure": {"cell": {"a": 4.371, "b": 7.571, "c": 4.383, "beta": 109.49}, "sites": [["Ni", "4g", 0, 0.3328, 0], ["Ni", "4h", 0, 0.1679, 0.5], ["Ir", "2a", 0, 0, 0], ["Cu", "2d", 0, 0.5, 0.5]], "relaxed_in": "r²SCAN", "starting_structure": "a calculated one from the Alexandria database"}, "values": {"filled_shells": {"Ni 3d": {"electrons_per_atom": 8.8, "centre_eV": -2.1, "lower_mark_eV": -4.3, "upper_mark_eV": -0.6}, "Ir 5d": {"electrons_per_atom": 8.1, "centre_eV": -3.56, "lower_mark_eV": -5.6, "upper_mark_eV": -0.6}, "Cu 3d": {"electrons_per_atom": 9.7, "centre_eV": -3.09, "lower_mark_eV": -4.7, "upper_mark_eV": -1.4}}, "states_at_the_fermi_level_per_eV_per_atom": 1.05, "mean_states_per_eV_per_atom_in_ranges_from_the_fermi_level": {"−1.5 to 0 eV": 1.77, "−0.3 to 0 eV": 1.23, "0 to 0.3 eV": 0.84, "0 to 1.5 eV": 0.62}, "shares_at_the_fermi_level_percent": {"Ni 3d": 75, "Ir 5d": 13, "Cu 3d": 5, "the rest": 7}, "states_at_the_fermi_level_per_eV_per_atom_of_its_element": {"Ni 3d": 1.19, "Ir 5d": 0.85, "Cu 3d": 0.3}}, "ground_state": {"method": "r²SCAN", "program": "our DFT code", "energy_above_hull_meV_per_atom": 37, "magnetic_order": "ferromagnetic"}, "notes_on_the_results": {"notes": ["Within 1.5 eV of the Fermi level the density of states, per eV and atom and averaged over about 0.1 eV, is highest (2.43) at the lower end of that range. Within 1.5 eV of the Fermi level it is lowest (0.32) at the upper end of that range."]}, "run_times": {"this_property": ["Our DFT code, r²SCAN single point with density of states (6 atoms, 900 k-points, 5,184-point k-mesh for the density of states, spin-polarised): 97 s on 16 vCPUs (AMD EPYC)."]}}